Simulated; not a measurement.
{"formula": "ThPaNi2As2", "space_group": "P-3m1", "property": "relaxed structure and formation energy", "method": {"name": "r²SCAN", "program": "dft", "known_error": "On compounds of Pa to Cm in our tests, with or without rVV10, it missed over 50 measured formation enthalpies by 0.07 to 0.08 eV per atom and 147 volumes by 2.2% on average. Its competing phases and elements may have used any of our builds. Put on one zero, their energies agreed within 0.13 meV per atom in nine of ten, but about one magnetic run in fifty ended in another state."}, "notes": ["A learned potential took the relaxation's first steps, and DFT finished it. No distortion of lower symmetry was looked for, except any that an order of spins or orbitals brings, so the crystal may be unstable against one.", "The values with spin–orbit coupling rest on a further run, with no atom moved. All the others leave it out. With Pa to Cm we haven't tested the coupling's effect on the formation energy against measurement, and it can differ much between functionals and between programs.", "The hull is built from a list of measured and predicted phases of these elements, in the same method. Most of those were relaxed by a learned potential and then loosely by DFT, which in a few left the potential's cell as it was.", "In our tests the cohesive energies of 22 transition metals missed by 0.4 eV per atom on average, and a compound carries its elements' errors in proportion.", "In our tests the cohesive energies of Th to Cm missed by up to 1 eV per atom.", "The states at the Fermi level are averaged over about 0.1 eV.", "Our list of phases has no other structure of this formula, so none was compared.", "Few compounds of Pa have been made, so a missing competing phase is likelier than usual.", "Thorium and protactinium have no stable isotopes, so this crystal is radioactive.", "DFT can miss strong correlation in the 5f bands of protactinium, so the real states at the Fermi level may be quite different."], "values": {"formation_energy_eV_per_atom": -1.043, "energy_above_hull_meV_per_atom": 0, "cohesive_energy_eV_per_atom": 5.6, "band_gap_eV": 0.0, "states_at_fermi_level_per_eV_per_atom": 0.73, "unenhanced_sommerfeld_coefficient_mJ_per_K2_per_mol_of_atoms": 1.72, "density_g_per_cm3": 10.73, "volume_Å3_per_atom": 18.84, "magnetic_order": "none", "formation_energy_with_spin_orbit_eV_per_atom": -1.057, "band_gap_with_spin_orbit_eV": 0.0, "states_at_fermi_level_with_spin_orbit_per_eV_per_atom": 0.74, "dimensions_of_bonding": 3, "is_polar": false, "nearest_neighbours_Å": {"Ni–As": 2.34, "Pa–Ni": 2.89, "Th–As": 3.07}, "neighbours": {"Th": "6 As at 3.07 Å, 6 Ni at 3.28 Å and 6 Th at 4.01 Å [ThAs₆ octahedron, angles 82 to 98°]", "Pa": "6 Ni at 2.89 Å and 6 As at 3.08 Å [PaAs₆ octahedron, angles 81 to 99°]", "Ni": "3 As at 2.34 Å, 3 Pa at 2.89 Å and 3 Th at 3.28 Å", "As": "3 Ni at 2.34 Å, 3 Th at 3.07 Å and 3 Pa at 3.08 Å"}, "lowest_mixture_of_other_formulas": [{"formula": "PaNiAs", "space_group": "P-6m2", "share_of_atoms": 0.444, "formation_energy_eV_per_atom": -0.923, "structure_is_from": "OQMD"}, {"formula": "Th2NiAs2", "space_group": "P6_3/mmc", "share_of_atoms": 0.278, "formation_energy_eV_per_atom": -1.335, "structure_is_from": "OQMD"}, {"formula": "Th3Ni3As4", "space_group": "I-43d", "share_of_atoms": 0.185, "formation_energy_eV_per_atom": -1.171, "structure_is_from": "Alexandria"}, {"formula": "PaNi4", "space_group": "C2/m", "share_of_atoms": 0.093, "formation_energy_eV_per_atom": -0.403, "structure_is_by_analogy": true}], "energy_above_that_mixture_meV_per_atom": -8}, "structure": {"cell": {"a": 4.013, "c": 8.104}, "sites": [["Th", "1a", 0, 0, 0], ["Pa", "1b", 0, 0, 0.5], ["Ni", "2d", "1/3", "2/3", 0.286], ["As", "2d", "1/3", "2/3", 0.7507]], "relaxed_in": "r²SCAN", "before_relaxation": {"source": "a calculated one from the Alexandria database", "space_group": "P-3m1", "cell": {"a": 4.05, "c": 8.043}, "sites": [["Th", "1a", 0, 0, 0], ["Pa", "1b", 0, 0, 0.5], ["Ni", "2d", "1/3", "2/3", 0.2835], ["As", "2d", "1/3", "2/3", 0.7498]]}}, "notes_on_the_results": {"notes": ["Through its 6 As, Th shares faces with 2 Pa, edges with 6 Th and 6 Ni, and corners with 12 Pa and 6 Ni. Through its 6 As, Pa shares faces with 2 Th, edges with 6 Pa and 6 Ni, and corners with 12 Th and 6 Ni. Through its 3 As, Ni shares edges with 3 Th and 3 Pa, and corners with 3 Th, 3 Pa and 6 Ni (Ni–As–Ni 118°).", "The formation energy is relative to fcc Th, tetragonal Pa, ferromagnetic fcc Ni and black As (not its usual form).", "No lower state came from starting with parallel or opposed spins. The first, coarse run had moments, which died in the relaxation."]}, "run_times": {"relaxation_and_ground_state": ["The learned potential PET-OMat, first guess at the structure, which DFT may not use (6 atoms): 9 s on 4 vCPUs (AMD EPYC).", "r²SCAN single point, 10 runs: from 6 s (6 atoms, 375 k-points, light settings) to 27 s (12 atoms, 225 k-points, spin-polarised, light settings) on 4 vCPUs, summing to 2.0 min.", "r²SCAN single point, 2 runs (12 atoms, spin-polarised, light settings): 12 s (250 k-points) and 41 s (288 k-points) on 16 vCPUs.", "r²SCAN relaxation, 2 runs (6 atoms, 405 k-points, spin-polarised, 4 steps): 10 to 14 s each on 16 vCPUs (Intel Xeon).", "r²SCAN single point with band energies (6 atoms, 450 k-points, bands at 202 k-points): 15 s on 4 vCPUs (Intel Xeon).", "r²SCAN single point with density of states (6 atoms, 196 k-points, 1,568-point k-mesh for the density of states): 13 s on 4 vCPUs (Intel Xeon).", "r²SCAN+SOC single point with density of states (6 atoms, 196 k-points, 1,568-point k-mesh for the density of states): 16 s on 16 vCPUs (Intel Xeon).", "Together these used 35 vCPU-minutes."]}}